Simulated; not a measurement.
{"formula": "MnPt6Ga", "space_group": "P4/mmm", "property": "optical response and colour of a metal", "method": {"name": "r²SCAN", "program": "dft", "known_error": "In our tests on 21 metals, its reflectance near 633 nm missed the measured one by 4 percentage points in the median, but by 19 to 28 in copper, TiN and AuAl₂, and in an earlier test by 38 in VN."}, "notes": ["The spectrum is that of independent particles, without local fields or spin–orbit coupling. The free electrons' damping isn't calculated, but taken as 0.1 eV. The transitions between bands are smeared by 0.1 eV, and their lifetimes, which would smooth peaks and dips, are left out.", "A reflectance is a flat surface's at normal incidence, and the colour is that of its mirror reflection in daylight. They and ε are means over polarisations. The film is free-standing and has that mean ε, and the sunlight is AM1.5G. The sphere is far smaller than the wavelength, and a value for a range is a mean over photon energy. The dip is the lowest clear local minimum from 390 to 750 nm, and its place is only rough.", "These are the figures of the magnetic order that is given, and can change much with that order. The plasma energy and colour can be far off if the moments are false.", "The lowest plasmon is taken as the first energy at which ε₁ rises through zero with an ε₂ under 2, or under 5 if that zero is sharp. The strongest peak of energy loss can lie far higher. Over 8 eV ε₁ often grazes zero, so the plasmon can be many eV wide, and another zero could have counted. Its energy hasn't been tested against measurement.", "The remaining notes are on the crystal's structure and ground state.", "r²SCAN can give a metal moments that are too large, or that the real one lacks, and can choose the wrong order."], "values": {"unscreened_plasma_energy_of_free_electrons_eV": 5.41, "least_unscreened_plasma_energy_over_polarisations_eV": 5.35, "polarisation_of_plasmon_and_onset": "none, as they are those of the mean ε", "lowest_plasmon_eV": 21.96, "interband_onset_eV": null, "reflectance_percent": {"450 nm": 62, "550 nm": 58, "633 nm": 58, "650 nm": 58}, "permittivity_at_633_nm": {"ε1": 0.15, "ε2": 27}, "dip_in_reflectance": {"wavelength_nm": 520, "reflectance_percent": 57}, "interband_ε2": {"0.5 eV": 41, "0.75 eV": 41, "1 eV": 33, "1.25 eV": 32, "1.5 eV": 26, "2 eV": 27, "3 eV": 17, "5 eV": 6.0}, "colour_CIELAB": {"L*": 81, "a*": 2, "b*": -3, "C*": 4}, "sunlight_absorbed_by_an_opaque_piece_percent": 37, "daylight_through_a_10_nm_film_percent": 17, "width_of_hyperbolic_range_eV": 0.0, "absorption_of_a_small_sphere_in_water_um2_per_um3": {"400 to 700 nm": 11, "700 to 1350 nm": 4.6}, "mean_interband_ε2_from_800_to_2500_nm": 34}, "structure": {"cell": {"a": 3.92, "c": 7.784}, "sites": [["Mn", "1a", 0, 0, 0], ["Pt", "1c", 0.5, 0.5, 0], ["Pt", "1d", 0.5, 0.5, 0.5], ["Pt", "4i", 0, 0.5, 0.2508], ["Ga", "1b", 0, 0, 0.5]], "relaxed_in": "r²SCAN", "starting_structure": "a calculated one from the Alexandria database"}, "ground_state": {"method": "r²SCAN", "program": "dft", "energy_above_hull_meV_per_atom": 19, "magnetic_order": "ferromagnetic"}, "notes_on_the_results": {"notes": ["The free electrons' plasma energy is 5.41 eV (5.4 across c and 5.3 along c). The mean ε₁ first rises through zero at 1.52 eV, but with an ε₂ of 27 that is too damped to count as a plasmon. The lowest zero that is sharp, or has little loss, is the plasmon at 21.96 eV.", "The mean ε₂ of the transitions between bands is already over 1 at 0.3 eV, the lowest energy that is looked at, so no onset is given. A clear window, in which it stays under 1 just above the plasmon, is looked for only where the plasmon lies under 5 eV.", "At 633 nm, by axis, ε is 1.5 + 27i across c and −2.5 + 26i along c.", "The absorption of a small sphere of it in water has no strong, clear peak between 0.5 and 5 eV, but rises to 87 μm² per μm³ by 5 eV. The sphere's plasmon needs ε₁ near −3.5 and a small ε₂.", "From 1.49 eV to 2.10 eV, ε₁ is negative for one polarisation and positive for another, and that is the widest of several such stretches. But to count as hyperbolic it has to be larger in size than ε₂ in both, and no such range is 0.05 eV wide. Within that stretch it comes nearest at 1.84 eV, where ε is 1.9 + 27i across c and −2.1 + 28i along c."]}, "run_times": {"this_property": ["r²SCAN single point with independent-particle optics (8 atoms, 784 k-points, 196-point k-mesh for the optics, 144 bands, k·p interpolation between the k-points, spin-polarised): 2.5 min on 4 vCPUs (AMD EPYC)."]}}